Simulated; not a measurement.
{"what": "The least recoil energy that knocks CuN off a surface, as in sputtering and in the ion step of plasma atomic layer etching", "surface": "bare Cu(111), then modified (added N: 4 in the cell, or 6.1 per nm²)", "kick": "It's given to the group CuN, led by its Cu, with ligands that it shared with its neighbours, along the outward normal. All its atoms get the same velocity, whereas a real collision usually hits one. Of a recoil of the Cu alone, only 82% would be the motion of the group as a whole, so its threshold could be quite different.", "series": "Other records change the material, its ending, the modifier, its coverage, the kicked atoms or the angle.", "method": "Born–Oppenheimer molecular dynamics in plane-wave PAW DFT, with r²SCAN in VASP, a cutoff of 400 eV and no dipole correction. It has a shifted 2×2 mesh, Gaussian smearing of 0.2 eV, whose free energy it follows, and the PAW files Cu and N.", "search": "The kicked atoms are given one common velocity, and the rest start still, at 0 K. Velocity Verlet moves them on VASP's forces, with no thermostat and a time step that keeps each move under about 0.1 Å. As bonds stretch, the electrons are solved again from spin-polarised starts, and a lower state is taken. A trial near the threshold then goes back to about where that state became the lower. The energy that it still gains is added to the outward motion of the kicked atoms and their ligands. A trial ends once the leading atom has turned back, or has come clear, with whatever it carries, by 2.5 Å more than the covalent radii's sum and at least 4 Å, or by 0.8 Å less once it's over the whole slab and pulled by under 0.2 eV/Å. One that does neither in 1.6 ps or 700 steps, or that nears the slab's next image, counts as not leaving. One that is clear counts as leaving if it has energy to spare. That is its kinetic energy along the normal, less the binding that remains and the numerical drift of the total energy, of which a hot molecule, or one with atoms that weren't kicked, is charged only its rise's share. The binding comes from the slab and the fragment calculated apart, each neutral and as it stands. Kicks are tried until one that takes it off and one that doesn't lie within 6%. That assumes that a stronger kick never does less, which can fail where the atom runs into others or can take them with it. Where that seemed likely, a weaker kick was tried too.", "limits": "This is one site and one direction, and counts only the first flight. What leaves is taken to be neutral, and the electrons stay in their lowest state that was found. Their total spin is free to change, which a real flight may be too quick for, and would then cost more. There are no vibrations, which would spread the threshold, and no spin–orbit coupling, which would lower it for a heavy open-shell atom. It isn't the ion energy at which sputtering begins, since an ion passes on only part of its energy, and that has to be turned outwards.", "check_against_measurements": "Three thresholds in r²SCAN were checked against electron-beam damage. A threshold's largest part is the energy to free an atom, which was checked by 24 elements' cohesive energies, without zero-point or spin–orbit terms. In r²SCAN those are a mean of 0.36 eV (6%) off, and the differences between elements 0.51 eV (25%), of which 94% have the right sign. The three thresholds meet the marks that were set beforehand, but those differences miss theirs, of 20%, so a comparison between elemental solids is rough. Cu's own cohesive energy is 3.86 eV, 10.7% over the measured one (Kittel, 2005). Its bonds to other elements weren't checked.", "slab": "Cu₆₀N₄, over 66 Å². The slab was cut from the bulk crystal, with 5 atomic layers. The lowest 2 are held at the bulk's places. The modified layer is the lowest, in r²SCAN+rVV10 in our DFT code, of those that learned potentials proposed after 5,617 trial structures. A plasma leaves a layer that is less ordered, and often thicker. Its lattice is r²SCAN+rVV10's, from our DFT code. Its free atoms were relaxed in r²SCAN in VASP, to a largest force of 0.04 eV/Å.", "threshold_in_r²SCAN": {"eV": 8.23, "between_eV": [8.005, 8.445], "found": "as the middle of those two kicks, to within 2.7%", "the_Cu_leaves_just_above_it_as": "Cu"}, "the_kicked_atoms": {"about": "In r²SCAN, before the kick. Bonds are judged by distance, up to 1.25 times the covalent radii's sum, but none is counted between a compound's cations, and only one for an H on a non-metal. Bader's charges scatter by about 0.1 e between like atoms.", "kicked_mass_Da": 77.6, "depth_of_the_Cu_under_the_highest_atom_Å": 0.0, "bonds_to_the_rest_Å": {"Cu–Cu": [2.38, 2.41, 2.47, 2.56, 3.04], "Cu–N": [1.86], "N–Cu": [1.82, 1.89, 1.9]}, "bonds_within_the_group_Å": {"Cu–N": [1.85]}, "Bader_charges_e": {"the_kicked_Cu": 0.55, "the_whole_group": -0.53, "mean_of_the_atoms_that_hold_it": {"Cu": 0.36, "N": -1.06}}}, "frozen_removal_energy": {"about": "The energy to take the kicked atoms far away with every atom frozen, theirs and the slab's, as single points on the r²SCAN structure. The slab and the free atoms are each neutral, and each the lowest that a few starting spins led to. The other methods start from r²SCAN's electronic states, and only rVV10 has long-range dispersion. Nothing relaxes, so it's more than a desorption energy.", "eV": {"r²SCAN": 7.35, "r²SCAN+rVV10": 7.68, "PBEsol": 7.8, "RPBE": 5.66}, "the_methods": "agree that it costs energy", "spread_eV": 2.14, "spread_%_of_r²SCAN's": 29.2, "moments_in_r²SCAN_μB": {"free CuN": 2, "the slab that is left": 0.0}}, "trials_in_r²SCAN": [{"kick_eV": 8.005, "outcome": "the Cu turned back", "kicked_atoms_that_the_Cu_left_behind": ["N"], "after_fs": 387, "steps_calculated": 142, "highest_rise_of_the_group's_centre_Å": 3.85, "gained_by_changes_of_spin_state_eV": 0.03, "drift_of_the_total_energy_%_of_the_kick": 0.9}, {"kick_eV": 8.445, "outcome": "Cu leaves", "kicked_atoms_that_the_Cu_left_behind": ["N"], "after_fs": 169, "steps_calculated": 75, "highest_rise_of_the_group's_centre_Å": 3.3, "kinetic_energy_along_the_normal_eV": 0.38, "binding_that_remains_eV": 0.1, "spare_eV": 0.27, "gained_by_changes_of_spin_state_eV": 0.06, "drift_of_the_total_energy_%_of_the_kick": 0.2}, {"kick_eV": 9.214, "outcome": "Cu leaves", "kicked_atoms_that_the_Cu_left_behind": ["N"], "after_fs": 155, "steps_calculated": 61, "highest_rise_of_the_group's_centre_Å": 3.61, "kinetic_energy_along_the_normal_eV": 0.93, "binding_that_remains_eV": 0.11, "spare_eV": 0.83, "gained_by_changes_of_spin_state_eV": 0.02, "drift_of_the_total_energy_%_of_the_kick": -0.2}, {"kick_eV": 10.59, "outcome": "Cu leaves", "kicked_atoms_that_the_Cu_left_behind": ["N"], "after_fs": 107, "steps_calculated": 50, "highest_rise_of_the_group's_centre_Å": 3.26, "kinetic_energy_along_the_normal_eV": 2.14, "binding_that_remains_eV": 0.14, "spare_eV": 2.0, "gained_by_changes_of_spin_state_eV": 0.04, "drift_of_the_total_energy_%_of_the_kick": -0.1}], "the_slowest_flight_that_left": {"about": "In r²SCAN, after the kick of 8.445 eV. The rise, the kinetic energy and the pull are along the normal, for the centre of mass of the kicked atoms with any ligands that hung on them, less any that have broken away. Their moment is that within the PAW spheres, which hold only part of it.", "columns": ["fs", "rise_Å", "kinetic_energy_eV", "the_cell's_potential_energy_eV", "pull_back_eV_per_Å", "moment_μB"], "rows": [[12.96, 0.58, 7.13, 1.21, 4.15, 0.0], [25.81, 1.07, 4.82, 2.89, 4.96, 0.0], [40.36, 1.51, 2.75, 4.04, 4.25, 0.46], [65.44, 2.04, 1.23, 5.33, 0.83, 0.0], [96.31, 2.51, 0.81, 6.57, -0.94, 0.12], [135.61, 3.02, 0.59, 6.15, 0.42, 0.08]], "hardest_pull_eV_per_Å": 5.01, "at_a_rise_of_Å": 1.23, "as_Cu_comes_clear": {"angle_from_the_normal_deg": 45, "kinetic_energy_of_its_sideways_motion_eV": 0.39, "kinetic_energy_of_the_slab_eV": 1.57, "largest_move_of_an_atom_of_the_slab_Å": 0.82}}, "tests_of_the_method": {"The frozen removal energy in r²SCAN on a shifted 4×4 mesh": {"eV": 7.34, "difference_eV": -0.01, "difference_%": -0.1}}, "structure": {"about": "In Å, with atoms counted from 0.", "cell": [[8.721, 0.0, 0.0], [-4.36, 7.553, 0.0], [0.0, 0.0, 23.4]], "symbols": ["Cu", "Cu", "Cu", "Cu", "Cu", "Cu", "Cu", "Cu", "Cu", "Cu", "Cu", "Cu", "Cu", "Cu", "Cu", "Cu", "Cu", "Cu", "Cu", "Cu", "Cu", "Cu", "Cu", "Cu", "Cu", "Cu", "Cu", "Cu", "Cu", "Cu", "Cu", "Cu", "Cu", "Cu", "Cu", "Cu", "Cu", "Cu", "Cu", "Cu", "Cu", "Cu", "Cu", "Cu", "Cu", "Cu", "Cu", "Cu", "Cu", "Cu", "Cu", "Cu", "Cu", "Cu", "Cu", "Cu", "Cu", "Cu", "Cu", "Cu", "N", "N", "N", "N"], "positions": [[-1.454, 2.518, 2.0], [-1.454, 5.035, 2.0], [-3.634, 6.294, 2.0], [0.727, 1.259, 2.0], [0.727, 3.776, 2.0], [2.907, 0.0, 2.0], [2.907, 2.518, 2.0], [2.907, 5.035, 2.0], [0.727, 6.294, 2.0], [5.087, 1.259, 2.0], [5.087, 3.776, 2.0], [7.267, 0.0, 2.0], [-0.727, 1.259, 4.056], [-0.727, 3.776, 4.056], [-2.907, 5.035, 4.056], [1.454, 0.0, 4.056], [1.454, 2.518, 4.056], [-0.727, 6.294, 4.056], [3.634, 1.259, 4.056], [3.634, 3.776, 4.056], [1.454, 5.035, 4.056], [5.814, 0.0, 4.056], [5.814, 2.518, 4.056], [3.634, 6.294, 4.056], [-0.008, -0.031, 6.101], [-0.023, 2.518, 6.168], [-2.204, 3.721, 6.138], [-2.188, 6.302, 6.095], [2.189, 1.256, 6.149], [0.025, 5.02, 6.073], [-3.608, 6.219, 8.188], [0.694, 1.168, 8.092], [-1.444, 2.506, 8.488], [-1.376, 5.031, 8.0], [2.881, -0.074, 8.301], [0.717, 3.767, 8.274], [-2.189, 4.698, 10.12], [1.474, -0.449, 10.422], [-0.85, 0.877, 10.733], [-0.246, 3.816, 11.123], [-0.444, 6.301, 10.443], [1.149, 1.982, 10.214], [2.166, 3.766, 6.142], [2.18, 6.291, 6.122], [-0.026, 7.536, 6.112], [-0.023, 10.072, 6.112], [4.354, 5.023, 6.126], [2.19, 8.815, 6.148], [-1.505, 10.098, 8.239], [2.864, 5.081, 8.174], [0.729, 6.294, 8.17], [0.657, 8.822, 8.077], [5.076, 3.776, 8.193], [2.914, 7.541, 8.191], [-0.958, 8.747, 10.305], [5.382, 2.654, 10.451], [2.086, 4.094, 10.515], [2.396, 6.267, 11.519], [1.317, 7.794, 10.052], [4.229, 5.099, 10.354], [3.664, 3.186, 10.017], [0.853, 5.252, 11.359], [4.163, 6.777, 11.239], [-1.505, 2.62, 10.513]], "held_atoms": [0, 1, 2, 3, 4, 5, 6, 7, 8, 9, 10, 11, 12, 13, 14, 15, 16, 17, 18, 19, 20, 21, 22, 23], "kicked_atoms": [57, 61], "direction_of_the_kick": [0, 0, 1], "moves_of_over_0.2_Å_by_the_end_of_the_trial_at_8.445_eV": {"Cu 37": [0.1, 0.24, -0.02], "Cu 38": [0.02, 0.4, 0.11], "Cu 39": [-0.11, 0.07, 0.57], "Cu 40": [-0.15, 0.07, 0.29], "Cu 41": [0.05, 0.37, 0.1], "Cu 48": [0.05, 0.01, 0.21], "Cu 51": [0.11, -0.1, 0.31], "Cu 56": [0.08, 0.14, 0.57], "Cu 57": [-0.69, -0.98, 3.94], "Cu 58": [0.3, -0.57, 0.44], "Cu 59": [0.07, 0.19, 0.14], "N 60": [-0.06, 0.05, 0.3], "N 61": [-0.11, 0.46, 0.37], "N 62": [0.02, 0.4, -0.72], "N 63": [-0.08, 0.23, 0.24]}}, "run_times": ["r²SCAN relaxation in VASP (64 atoms): 2,164 s on 32 vCPUs (AMD EPYC).", "single point in VASP (r²SCAN), 7 runs (62 to 64 atoms): 324 to 3,242 s each on 32 vCPUs (AMD EPYC, Intel Xeon).", "single points of a free atom or molecule in VASP, in several spin states (r²SCAN), 2 runs (1 to 2 atoms): 79 to 209 s each on 16 vCPUs (AMD EPYC).", "a leg of a r²SCAN trajectory in VASP, 13 runs (64 atoms): 2,775 to 12,227 s each on 32 vCPUs (AMD EPYC, Intel Xeon).", "single points in VASP (r²SCAN, r²SCAN+rVV10, PBEsol, RPBE), 2 runs (62 to 64 atoms): 462 to 513 s each on 32 vCPUs (AMD EPYC).", "single points of a free atom or molecule in VASP, in several spin states (r²SCAN, r²SCAN+rVV10, PBEsol, RPBE) (2 atoms): 263 s on 16 vCPUs (AMD EPYC).", "r²SCAN single point in VASP, with Bader's charges by critic2 (64 atoms): 330 s on 32 vCPUs (Intel Xeon)."]}